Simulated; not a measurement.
{"formula": "YPd2Sb", "space_group": "Fm-3m", "property": "pair of antisites", "of": {"defect": "two of Pd, Sb and Y on each other's sites", "charge": 0}, "method": {"name": "r²SCAN supercell, relaxed in a fixed cell", "program": "dft", "known_error": "It wasn't checked against measurement; in our tests larger cells changed it by up to 0.52 eV, and may change it by more where the two atoms aren't neighbours or leave their sites."}, "notes": ["The values leave out spin–orbit coupling."], "values": {"energy_to_exchange_two_nearby_atoms_eV": null}, "structure": {"cell": {"a": 6.773}, "sites": [["Y", "4a", 0, 0, 0], ["Pd", "8c", 0.25, 0.25, 0.25], ["Sb", "4b", 0.5, 0.5, 0.5]], "relaxed_in": "r²SCAN", "starting_structure": "a calculated one from the Materials Cloud three-dimensional crystals database, as copied in the data set Massive Atomic Diversity"}, "ground_state": {"method": "r²SCAN", "program": "dft", "energy_above_hull_meV_per_atom": 120, "magnetic_order": "none"}, "notes_on_the_results": {"notes": ["Its energy isn't settled. Of the 12 atoms over 5.6 Å away, it moves 1 by more than the 0.5 Å that is allowed. The largest such move is Pd's 0.65 Å, so the supercell may be too small for it, or the crystal unstable. The crystal itself has a lower form, into which the defect lets it relax. With both atoms back on their own sites, the supercell of 48 atoms relaxes to 13 meV per atom under the crystal, or 0.60 eV in all. There Pd has moved furthest, by 0.65 Å, and to within 0.1 Å the space group is P-1. In a supercell of 48 atoms that repeats every 9.6 Å, the calculation gave 1.07 eV for the exchange of Pd–Y (2.93 Å). The swap is set against the supercell relaxed without it, which lies 0.60 eV under the undistorted crystal. A lone swap's energy in this crystal may be very different, so nothing here counts as a value. A learned potential (PET-OMat) finds the crystal itself ready to distort, as DFT does, so DFT started from the undistorted crystal. Other minima weren't looked for, and one may be lower."]}, "run_times": {"this_property": ["The learned potential PET-OMat, relaxations of a supercell with an antisite pair (48 atoms, 3 defect positions): 41 s on 16 vCPUs (AMD EPYC).", "r²SCAN relaxation in a fixed cell, 4 runs (48 atoms, 18 k-points): from 2.5 min (8 steps) to 4.7 min (15 steps) on 16 vCPUs (Intel Xeon), summing to 14 min.", "r²SCAN single point, 9 runs (48 atoms): from 73 s (18 k-points, spin-polarised) to 4.4 min (144 k-points) on 16 vCPUs, summing to 20 min.", "r²SCAN single point, 2 runs (4 atoms): 4 s (6×6×6 k-mesh) and 7 s (12×12×12 k-mesh) on 4 vCPUs (Intel Xeon).", "Together these used 9.2 vCPU-hours.", "Its runs, timed or not, include those on the perfect crystal."]}}